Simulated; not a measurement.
{"formula": "Mg8InGa5", "space_group": "I-4", "property": "Bader charges", "method": {"name": "r²SCAN, with Bader's analysis of the density", "program": "our DFT code", "known_error": "In our tests on over 100 crystals, our DFT code's and VASP's mean charges of an element differed by 0.01 e in the median, and by about 0.3 e at most, in perchlorates, where our DFT code's match a calculation with all the electrons."}, "notes": ["Sites are numbered by element in the order of the structure's list, and are given only where an element's atoms differ by 0.05 e or more.", "A Bader charge is not an oxidation state: in a salt it's usually smaller, and in an alloy it also counts how the atoms share the space.", "Our own script averages the atoms' charges, and gives any maximum of the density on a bond between two like atoms of a non-metal or metalloid to those atoms.", "Electrons between the atoms, as in an electride, count as an atom's unless the density has a maximum there."], "structure": {"cell": {"a": 8.282, "c": 8.503}, "sites": [["Mg", "8g", 0.073, 0.1792, 0.3362], ["Mg", "8g", 0.084, 0.3348, 0.9881], ["In", "2a", 0, 0, 0], ["Ga", "2c", 0, 0.5, 0.25], ["Ga", "8g", 0.1143, 0.2749, 0.6691]], "relaxed_in": "r²SCAN", "starting_structure": "a calculated one from the Alexandria database"}, "values": {"mean_charges_e": {"Mg": 1.45, "In": -1.5, "Ga": -2.02}, "charges_of_unlike_sites_e": {"Ga1": -2.77, "Ga2": -1.83}, "mean_basin_volumes_Å3": {"Mg": 7.8, "In": 40.3, "Ga": 37.8}}, "ground_state": {"method": "r²SCAN", "program": "our DFT code", "energy_above_hull_meV_per_atom": 121, "magnetic_order": "none"}, "run_times": {"this_property": ["Our DFT code, r²SCAN single point with Bader charges (14 atoms, 288 k-points): 23 s on 16 vCPUs (Intel Xeon)."]}}